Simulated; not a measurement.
{"formula": "SbAs2", "space_group": "C2/m", "property": "plasma frequency and Fermi velocity", "method": {"name": "r²SCAN+rVV10", "program": "The DFT code and BoltzTraP2 26.3.1", "known_error": "In our tests on 28 metals, its plasma frequencies missed the measured ones by 13% in the median and were mostly too high, most of all in the magnets Fe and FeSn, at 1.7 and 2.6 times the measured."}, "notes": ["BoltzTraP2 interpolated the bands from 2620 irreducible k-points. The sums over the Fermi surface are at 300 K, without spin–orbit coupling. The plasma frequency is Drude's, unscreened. All electrons are taken to have one mean free path λ, which isn't calculated. Correlations that make electrons heavier are left out."], "caution": "Some of these results are doubtful; see the notes after them.", "values": {"plasma_frequency_eV": 3.31, "rms_fermi_velocity_1e5_m_per_s": 9.31, "resistivity_times_mean_free_path_1e-16_ohm_m2": 44.0, "lowest_plasma_frequency_eV": 0.74, "highest_plasma_frequency_eV": 5.59, "resistivity_times_mean_free_path_along_best_axis_1e-16_ohm_m2": 15.7, "resistivity_times_mean_free_path_along_worst_axis_1e-16_ohm_m2": 586}, "structure": {"cell": {"a": 11.931, "b": 3.426, "c": 8.688, "beta": 112.83}, "sites": [["Sb", "4i", 0.0657, 0, 0.1761], ["As", "4i", 0.1451, 0, 0.7815], ["As", "4i", 0.3875, 0, 0.431]], "relaxed_in": "r²SCAN+rVV10", "starting_structure": "a calculated one from the Alexandria database"}, "ground_state": {"method": "r²SCAN+rVV10", "program": "dft", "energy_above_hull_meV_per_atom": 91, "magnetic_order": "none"}, "notes_on_the_results": {"notes": ["The plasma frequency is 5.59 eV along b, 0.96 at 17° from c and 0.74 at 17° from the normal to the bc plane, with a root mean square of 3.31. On their own k-mesh, these sums have 0.13 states per eV and atom at the Fermi level.", "The resistivity times λ is 15.7 × 10⁻¹⁶ Ω m² along b, 377 at 2° from [10−1] and 586 at 18° from [101], with a harmonic mean of 44.0.", "Its free electrons move almost only along one direction. Such a metal often opens a gap by a Peierls distortion, which needs a larger cell or less symmetry than the relaxation allows.", "The remaining notes are on the crystal's structure and ground state.", "Another structure of this formula, one from Alexandria in space group C2/m too but with its atoms arranged differently, lies 48 meV per atom below the crystal."]}, "run_times": {"this_property": ["r²SCAN+rVV10 single point with band energies, 7 runs (6 atoms, 288 k-points): from 7 s (bands at 320 k-points) to 25 s (bands at 2,620 k-points) on 16 vCPUs, summing to 97 s.", "BoltzTraP2, band interpolation and Boltzmann transport, 4 runs (6 atoms, 3 bands): from 3 s (124 irreducible k-points) to 27 s (2,620 irreducible k-points) on 4 vCPUs, summing to 37 s.", "Together these used 28 vCPU-minutes."]}}